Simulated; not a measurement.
{"formula": "RbI", "space_group": "Fm-3m", "property": "electronic permittivity and Born charges", "method": {"name": "HSE06 perturbation theory, with the ions held, on the structure from r²SCAN+rVV10", "program": "dft", "known_error": "In our tests of HSE06 on 19 crystals without moments, the electronic permittivity was typically 2% from the measured one, and at worst 35% too low."}, "notes": ["The indices and the reflectance, at normal incidence, hold well below the gap and above the vibrations, and the polarisability is by Clausius and Mossotti's relation.", "The structure's stability wasn't tested in HSE06.", "The values leave out spin–orbit coupling.", "The remaining notes are on the crystal's structure and ground state.", "The gap of a halide in r²SCAN+rVV10 is typically 25 to 35% too narrow, by our tests.", "With spin–orbit coupling a gap in r²SCAN+rVV10 is usually too narrow, so it needn't be nearer the real one than the gap without."], "values": {"electronic_permittivity": 2.68, "refractive_index": 1.64, "principal_refractive_indices": [1.636, 1.636, 1.636], "birefringence": 0.0, "reflectance_below_the_gap": 0.058, "electronic_polarisability_Å3_per_formula_unit": 8.34, "electronic_permittivity_tensor": [[2.68, 0, 0], [0, 2.68, 0], [0, 0, 2.68]], "born_charges_e": [{"site": "Rb", "mean": 1.15}, {"site": "I", "mean": -1.15}]}, "measured": ["The measured electronic permittivity is 2.59 (quoted by Onishi and Fu, arXiv:2406.06783, 2024).", "The measured refractive index is 1.647, for light of 589.3 nm (quoted by Nezamabadi et al., European Journal of Mineralogy, 2025).", "An index that is measured with visible or near-infrared light lies above its long-wavelength limit, and the more so the nearer the light is to the gap.", "Measured: electronic permittivity 2.59.", "Measured: electronic permittivity 2.7 (rock salt).", "Measured: electronic permittivity 2.6 (table mostly at 300 K).", "Measured: refractive index 1.6474 (at 589.3 nm).", "Measured: refractive index 1.623 (cubic, at 1000 nm).", "Measured: refractive index 1.65 (rocksalt, single crystal)."], "structure": {"cell": {"a": 7.302}, "sites": [["Rb", "4a", 0, 0, 0], ["I", "4b", 0.5, 0.5, 0.5]], "relaxed_in": "r²SCAN+rVV10", "starting_structure": "a measured one from the Crystallography Open Database"}, "ground_state": {"method": "r²SCAN+rVV10", "program": "dft", "energy_above_hull_meV_per_atom": 0, "magnetic_order": "none"}, "run_times": {"this_property": ["HSE06 single point (2 atoms, 3×3×3 k-mesh): 5 s on 16 vCPUs (AMD EPYC).", "HSE06 DFPT permittivity and Born charges with their ground state (2 atoms, 3×3×3 k-mesh, 4×4×4 k-mesh for the field's response in a reduced basis, 8×8×8 k-mesh for the sum of the electric susceptibility, 3×3×3 k-mesh for the exact exchange in that response): 64 s on 16 vCPUs (AMD EPYC).", "Together these used 18 vCPU-minutes."]}}